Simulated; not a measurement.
{"formula": "Mn2OCl2", "space_group": "Fddd", "property": "relaxed structure and formation energy", "method": {"name": "r²SCAN+U (U = 1.7 eV on Mn)", "program": "dft", "known_error": "On oxides and halides with a U in our tests, it missed measured formation enthalpies by 0.03 eV per atom and volumes by 1% on average. Its competing phases and elements may have used any of our builds. Put on one zero, their energies agreed within 0.13 meV per atom in nine of ten, but about one magnetic run in fifty ended in another state."}, "notes": ["A learned potential took the relaxation's first steps, and DFT finished it. No distortion of lower symmetry was looked for, except any that an order of spins or orbitals brings, so the crystal may be unstable against one.", "The hull is built from a list of measured and predicted phases of these elements, in the same method. Most of those were relaxed by a learned potential and then loosely by DFT, which in a few left the potential's cell as it was.", "The energies of the metals with a U, and of O₂, F₂ and Cl₂, each have a shift that is fitted to measured formation enthalpies.", "The formation energy is relative to Mn's fitted energy, O₂'s fitted energy and Cl₂'s fitted energy.", "Our list of phases has no other structure of this formula, so none was compared.", "In our tests on five chlorides and bromides, the gap in r²SCAN with a U was up to 1.5 eV too narrow.", "r²SCAN+U can choose the wrong magnetic order, or give one to a crystal that really has none."], "structure": {"origin_choice": 2, "cell": {"a": 6.385, "b": 10.309, "c": 11.116}, "sites": [["Mn", "16c", 0, 0, 0], ["O", "8a", 0.125, 0.125, 0.125], ["Cl", "16f", 0.125, 0.445, 0.125]], "relaxed_in": "r²SCAN+U (U = 1.7 eV on Mn)", "before_relaxation": {"source": "a calculated one from the Alexandria database", "space_group": "Fddd", "origin_choice": 2, "cell": {"a": 6.552, "b": 10.624, "c": 11.195}, "sites": [["Mn", "16c", 0, 0, 0], ["O", "8a", 0.125, 0.125, 0.125], ["Cl", "16f", 0.125, 0.4397, 0.125]]}}, "values": {"formation_energy_eV_per_atom": -1.711, "energy_above_hull_meV_per_atom": 59, "band_gap_eV": 2.9, "gap_is_direct": false, "least_direct_gap_eV": 3.19, "density_g_per_cm3": 3.57, "volume_Å3_per_atom": 18.29, "magnetic_order": "antiferromagnetic", "kind_of_order_is_decided_in_this_method": true, "net_moment_μB_per_formula_unit": 0.0, "dimensions_of_bonding": 3, "is_polar": false, "nearest_neighbours_Å": {"Mn–O": 2.06, "Mn–Cl": 2.57}, "neighbours": {"Mn": "2 O at 2.06 Å (180° apart) and 4 Cl (2 at 2.57 and 2 at 2.83 Å) [MnO₂Cl₄ octahedron, angles 81 to 99°]", "O": "4 Mn at 2.06 Å", "Cl": "4 Mn (2 at 2.57 and 2 at 2.83 Å)"}, "shortest_distances_of_other_pairs_Å": {"Mn–Mn": 3.03}, "lowest_mixture_of_other_formulas": [{"formula": "MnCl2", "space_group": "R-3m", "share_of_atoms": 0.6, "formation_energy_eV_per_atom": -1.637, "structure_is_from": "the Materials Project"}, {"formula": "MnO", "space_group": "Fm-3m", "share_of_atoms": 0.4, "formation_energy_eV_per_atom": -1.97, "structure_is_from": "the Materials Project"}], "energy_above_that_mixture_meV_per_atom": 59}, "notes_on_the_results": {"notes": ["Through its 2 O and 4 Cl, Mn shares faces with 2 Mn, edges with 2 Mn, and corners with 8 Mn (Mn–O/Cl–Mn 133 to 157°).", "The relaxed crystal is itself among the listed phases, one from Alexandria.", "Occupations of the d shells' natural orbitals, out of 1 for each spin, with U = 1.7 eV on Mn: Mn, majority 1.00 × 3, 0.99, 0.97 and minority 0.12, 0.06, 0.04 × 2, 0.02.", "The band gap is indirect, from the zone-boundary point k = (0, 1, 0) to Γ. The least direct gap lies at the zone-boundary point k = (0, 1, 0). Here k is in the reciprocal axes of the conventional cell."]}, "run_times": {"relaxation_and_ground_state": ["The learned potential PET-OMat, first guess at the structure, which DFT may not use (10 atoms): 12 s on 4 vCPUs (AMD EPYC).", "r²SCAN+U single point, 14 runs (spin-polarised): from 8 s (10 atoms, 32 k-points, light settings) to 38 s (10 atoms, 6×6×6 k-mesh) on 4 vCPUs (Intel Xeon), summing to 4.0 min.", "r²SCAN+U single point (10 atoms, 6×6×6 k-mesh, spin-polarised): 19 s on 16 vCPUs (Intel Xeon).", "r²SCAN+U relaxation (10 atoms, 45 k-points, spin-polarised, 5 steps): 23 s on 4 vCPUs (Intel Xeon).", "r²SCAN+U relaxation (10 atoms, 45 k-points, spin-polarised, 6 steps): 9 s on 16 vCPUs (Intel Xeon).", "r²SCAN+U single point with band energies, 2 runs (10 atoms, 6×6×6 k-mesh, spin-polarised): 12 s (bands at 10 k-points) and 14 s (bands at 104 k-points) on 16 vCPUs (Intel Xeon).", "Together these used 33 vCPU-minutes."]}}